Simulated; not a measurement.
{"formula": "C2H6KN4O4P", "space_group": "Fdd2", "property": "Seebeck coefficient against doping and temperature", "of": {"carriers": "holes"}, "method": {"name": "Boltzmann equation at a constant relaxation time, on r²SCAN's bands with spin–orbit coupling and without rVV10", "program": "The DFT code and BoltzTraP2 26.3.1", "known_error": "In our only tests with gaps over 1 eV in r²SCAN, on three oxides and TiCoSb, whose gaps reach 2.2 eV, it fell short of all 14 measured coefficients, typically by a third."}, "notes": ["BoltzTraP2 interpolated the bands from 71 k-points that symmetry leaves distinct, and misses further points near the edges by about 1 meV.", "Each mass is that of one parabolic band with as many holes and the same conductivity or Seebeck coefficient.", "The values without an axis are for grains of all orientations side by side.", "While one sign of carrier conducts, the coefficient depends on how the relaxation time changes with energy, and not on its length. The second set of values has scattering in proportion to the density of states, which in doped crystals missed measurements by more, nearly always falling short, and sometimes had the wrong sign.", "Doping only moves the Fermi level in the static crystal's bands, which is crude at 10²¹ per cm³. Phonon drag and polarons are left out, and whether the crystal can be so doped or so heated isn't calculated.", "The remaining notes are on the crystal's structure and ground state.", "The gap in r²SCAN+rVV10 is typically 20 to 30% too narrow, by our tests."], "caution": "Some of these results are doubtful; see the notes after them.", "structure": {"cell": {"a": 10.336, "b": 12.542, "c": 10.842}, "sites": [["K", "8a", 0, 0, -0.0043], ["C", "16b", 0.0821, 0.1377, 0.7138], ["P", "8a", 0, 0, 0.3133], ["O", "16b", 0.0178, 0.3607, 0.28], ["O", "16b", 0.032, 0.1003, 0.245], ["N", "16b", 0.0981, 0.2987, 0.9497], ["N", "16b", 0.1219, 0.2288, 0.6562], ["H", "16b", 0.0281, 0.2941, 0.8848], ["H", "16b", 0.0669, 0.2939, 0.679], ["H", "16b", 0.1132, 0.4796, 0.2327]], "relaxed_in": "r²SCAN+rVV10", "starting_structure": "a calculated one from the Materials Project"}, "values": {"net_doping_per_cm3": [1e+18, 1e+19, 1e+20, 1e+21], "seebeck_coefficient_microvolt_per_K": {"300 K": [785, 587, 388, 189], "600 K": [809, 611, 412, 209], "900 K": [831, 632, 434, 233]}, "seebeck_coefficient_with_scattering_by_density_of_states_microvolt_per_K": {"300 K": [760, 562, 365, 178], "600 K": [857, 659, 461, 269], "900 K": [920, 721, 523, 328]}, "seebeck_coefficient_by_axis_microvolt_per_K": {"a": {"300 K": [780, 582, 384, 186], "600 K": [811, 612, 414, 211], "900 K": [832, 633, 435, 234]}, "b": {"300 K": [766, 568, 369, 165], "600 K": [796, 598, 399, 197], "900 K": [836, 638, 439, 242]}, "c": {"300 K": [806, 608, 409, 209], "600 K": [817, 618, 419, 215], "900 K": [827, 628, 430, 227]}}, "conductivity_over_relaxation_time_1e18_per_ohm_m_s": {"300 K": [0.0015, 0.015, 0.15, 1.3], "600 K": [0.00091, 0.0091, 0.091, 0.84], "900 K": [0.00068, 0.0068, 0.068, 0.64]}, "conductivity_over_relaxation_time_by_axis_1e18_per_ohm_m_s": {"a": {"300 K": [0.0016, 0.016, 0.16, 1.4], "600 K": [0.00096, 0.0096, 0.095, 0.89], "900 K": [0.00072, 0.0072, 0.072, 0.68]}, "b": {"300 K": [0.0013, 0.013, 0.13, 1.2], "600 K": [0.00071, 0.0071, 0.07, 0.63], "900 K": [0.00052, 0.0052, 0.051, 0.48]}, "c": {"300 K": [0.0016, 0.016, 0.16, 1.5], "600 K": [0.0011, 0.011, 0.11, 1.0], "900 K": [0.00081, 0.0081, 0.081, 0.76]}}, "fermi_level_below_the_valence_band_top_eV": {"300 K": [-0.19, -0.13, -0.07, -0.01], "600 K": [-0.42, -0.3, -0.18, -0.06], "900 K": [-0.66, -0.48, -0.3, -0.12]}, "conductivity_mass_in_electron_masses": {"300 K": [19, 19, 19, 21], "600 K": [31, 31, 31, 33], "900 K": [41, 41, 41, 44]}, "seebeck_mass_in_electron_masses": {"300 K": [9.6, 9.6, 9.5, 8.7], "600 K": [5.8, 5.8, 5.7, 5.2], "900 K": [4.5, 4.5, 4.5, 4.2]}, "highest_power_factor_over_relaxation_time_1e10_W_per_m_K2_s": {"300 K": 4.8, "600 K": 3.7, "900 K": 3.5}, "doping_at_that_power_factor_per_cm3": {"300 K": 9e+20, "600 K": 1e+21, "900 K": 1e+21}, "seebeck_coefficient_at_that_power_factor_microvolt_per_K": {"300 K": 199, "600 K": 209, "900 K": 233}, "gap_of_these_bands_eV": 5.89}, "ground_state": {"method": "r²SCAN+rVV10", "program": "dft", "energy_above_hull_meV_per_atom": 30, "magnetic_order": "none"}, "notes_on_the_results": {"notes": ["The holes are so heavy that they may hop rather than move in bands, which the calculation assumes.", "The bands have a gap of 5.89 eV, against a gap of 5.89 eV without spin–orbit coupling.", "Within 0.3 eV of their top, the valence bands have maxima at a point near k = (0, 0, 0.7) (2 valleys), at the zone-boundary point k = (0, 0, 1) (one valley, 0.02 eV lower) and at Γ (one valley, 0.20 eV lower). Here k is in the reciprocal axes of the conventional cell. Valleys with a barrier of under 15 meV between them count as one.", "The highest power factor is sought among the dopings of 10¹⁷ to 10²¹ per cm³ that give the coefficient the carriers' own sign, and leave the Fermi level within 0.5 eV of the gap. At 600 and 900 K it is still rising at one of those limits."]}, "run_times": {"this_property": ["r²SCAN single point (36 atoms, 3×3×3 k-mesh): 21 s on 4 vCPUs (AMD EPYC).", "r²SCAN single point (36 atoms, 5×5×5 k-mesh): 23 s on 16 vCPUs (Intel Xeon).", "r²SCAN single point with band energies, 2 runs (36 atoms, 3×3×3 k-mesh): 16 s (bands at 53 k-points) and 19 s (bands at 60 k-points) on 16 vCPUs (AMD EPYC).", "r²SCAN+SOC single point with band energies, 2 runs (36 atoms, 3×3×3 k-mesh): 69 s (bands at 27 k-points) and 3.2 min (bands at 84 k-points) on 16 vCPUs (Intel Xeon).", "BoltzTraP2, band interpolation and Boltzmann transport (36 atoms, 32 bands, 71 irreducible k-points): 7 s on 4 vCPUs (AMD EPYC).", "BoltzTraP2, band interpolation and search for valleys (36 atoms, 32 bands, 71 irreducible k-points): 3 s on 4 vCPUs (AMD EPYC).", "Together these used 87 vCPU-minutes."]}}